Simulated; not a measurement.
{"material": "amorphous SiO₂/largely crystalline HfO₂ with an oxide layer of 50% Cs and 50% Nb", "family": "dipole layers between amorphous silica and largely crystalline hafnia", "design": {"dopant": "Cs", "codopant": "Nb", "share": 50}, "added_cations_1e14_per_cm2": {"Cs": 3.63, "Nb": 3.63}, "method": "Learned potentials made this structure. NEP89 quenched the two films, and PET-MAD relaxed them, and then, with every mass set to 25 u, melted the middle of the stack at 5000 K, held it at 3200 K for 4.5 ps, cooled it to 1400 K in 9 ps and then to 100 K, and relaxed it. r²SCAN at 500 eV (PAW, Γ point, dipole correction) then relaxed it for up to 12 steps, towards 0.12 eV/Å. Atoms tagged 0 stayed where the potentials put them, and those tagged 2 moved as one body. The undoped stacks' and crystalline oxides' values were calculated beforehand in the DFT code, with the same PAW files. A threshold shift is the vacuum step of a blank, which is the same stack with a layer of HfO₂, less this stack's.", "check_against_measurements": "This method missed its check: for six elements, differences between mean shifts were 0.32 V off, where 0.25 was allowed and predicting no change gives 0.44. That supports a large change's direction, and not its size. The other quantities are unchecked. No measured shift was compared for Cs. No measured shift was compared for Nb.", "limits": "There is no silicon channel, gate metal or fixed charge, and the layer was put at the interface by hand. The potentials have no explicit long-range electrostatics. PET-MAD's energies favour large dipoles more than r²SCAN's do, so it probably exaggerates differences between layers. The slab's free faces can set its gap. The melt's height is fixed by an assumed volume for each oxide, which the added thickness mostly repeats.", "note": "This is one small glass. Its step scatters from glass to glass by 0.6 to 1.2 V, depending on the layer, so only the mean of many is a prediction. A state's shares are as the DFT code divides it among the atoms, and another division would give other shares.", "zero_of_the_shifts": "The blank only adds HfO₂ to HfO₂, which should shift nothing, yet its vacuum step lies 0.26 ± 0.05 V from that of the stack with no layer, for an unknown cause. So the zero of these shifts is unsure by about that much, and those from the blank were mostly more negative than the measured ones.", "threshold_shift_of_all_cells_V": {"mean": -1.12, "standard_error": 0.103, "cells": 126, "mean_from_the_stack_with_no_layer": -0.86}, "r2SCAN": {"vacuum_step_hafnia_less_silica_eV": 1.7, "slab_gap_eV": 2.121, "highest_filled_state_shares": {"Si": 0.0, "O": 0.95, "Hf": 0.05, "Cs": 0.0, "Nb": 0.0}, "lowest_empty_state_shares": {"Si": 0.27, "O": 0.66, "Hf": 0.0, "Cs": 0.02, "Nb": 0.05}, "threshold_shift_V": -3.306, "largest_force_left_eV_per_angstrom": 0.093, "dopants": {"Cs": {"effective_coordination_number": 5.7, "oxygen_bond_angstrom": 3.037, "share_of_its_oxygens_on_Si": 0.6, "share_of_its_oxygens_on_Hf": 0.35}, "Nb": {"effective_coordination_number": 4.15, "oxygen_bond_angstrom": 1.884, "share_of_its_oxygens_on_Si": 0.33, "share_of_its_oxygens_on_Hf": 0.61}}, "Si_O_Si_bridges": 44, "oxygens_on_one_Si": 8, "O_O_bonds": 0}, "structure_from_the_learned_potentials": {"cell_angstrom": [10.5, 10.5, 30.0], "elements": "Si Si O O Si O O Si O Si Si Si O O O O Si Si O O O O Si O O O O O Si O Si O O O O O Si O Si O Si O O O O O O O O O Si O Si Si Si Si O Si O O O O O Si Si O O O O O O Si O Hf O Hf O O O O O O O O O Hf O Hf Hf O O O O O O Hf Hf O Hf Hf O O O O O O Hf Hf O Hf Hf Hf O O Hf O Hf O O Hf O Hf O O Hf Hf O Hf O O O O O O Hf O O O O Hf O Hf O O Cs O O Cs Nb O Cs O O O O Cs O Nb O O Nb Nb O O", "tags": "01100001000110100010110101011010010101101011100000010111000111101101010122212111112121121221121211112112222111212221222222221211222111221122111111111111111111111111", "positions_angstrom": [[4.136, 7.156, 6.264], [8.746, 9.319, 13.021], [7.383, 1.75, 10.352], [8.192, 3.64, 8.582], [0.783, 10.255, 5.916], [3.46, 0.611, 8.948], [5.888, 6.121, 8.483], [6.075, 5.867, 14.745], [10.328, 5.417, 7.861], [1.398, 2.364, 6.41], [1.23, 7.497, 5.835], [7.406, 8.425, 15.719], [7.318, 5.68, 10.988], [1.045, 3.868, 5.986], [1.842, 3.836, 9.223], [9.166, 0.664, 8.781], [3.33, 0.616, 7.341], [4.938, 7.411, 8.88], [2.586, 7.43, 12.267], [4.761, 0.127, 6.802], [5.933, 1.176, 12.602], [8.44, 8.468, 16.918], [5.347, 4.935, 7.461], [3.717, 0.321, 11.498], [4.253, 4.158, 8.37], [7.182, 6.887, 15.271], [7.31, 9.97, 7.017], [1.491, 6.793, 9.801], [8.634, 6.717, 11.127], [4.71, 5.647, 6.145], [8.615, 2.208, 9.418], [0.608, 2.029, 7.791], [0.932, 1.259, 5.281], [1.654, 1.569, 10.391], [3.703, 7.352, 7.823], [6.785, 5.008, 13.561], [5.804, 9.42, 7.085], [3.968, 2.75, 10.498], [7.771, 4.755, 12.319], [8.168, 1.87, 6.636], [0.881, 2.555, 9.343], [9.794, 10.191, 6.512], [7.798, 9.241, 14.353], [5.28, 8.94, 12.562], [3.316, 5.21, 10.824], [0.265, 6.257, 5.392], [1.03, 7.616, 7.465], [5.348, 8.243, 6.017], [2.071, 10.156, 6.934], [5.714, 8.797, 8.589], [7.937, 3.423, 7.009], [9.976, 2.738, 10.118], [8.584, 0.428, 7.259], [3.269, 1.311, 10.362], [3.385, 4.047, 9.716], [2.82, 6.761, 10.788], [6.418, 3.913, 6.832], [10.377, 4.962, 6.299], [2.784, 7.264, 5.407], [4.169, 7.516, 10.28], [8.348, 8.156, 11.832], [7.89, 3.106, 12.385], [8.393, 0.368, 12.39], [0.256, 6.779, 8.63], [4.808, 10.478, 12.675], [10.28, 9.233, 13.28], [2.973, 2.084, 6.711], [9.476, 7.019, 9.695], [0.846, 8.879, 5.065], [1.165, 0.048, 17.091], [8.918, 4.305, 6.054], [7.393, 1.574, 11.983], [3.498, 0.297, 24.871], [10.118, 7.294, 23.407], [5.984, 2.045, 23.107], [7.605, 5.504, 20.725], [5.981, 5.544, 23.114], [3.81, 1.909, 19.256], [5.986, 3.255, 18.384], [4.661, 3.463, 21.228], [5.805, 9.034, 19.636], [2.805, 8.234, 15.255], [0.732, 9.043, 23.115], [7.369, 7.328, 21.422], [0.73, 5.545, 23.121], [9.657, 7.511, 18.173], [0.651, 5.218, 18.69], [2.205, 2.045, 24.499], [2.265, 1.61, 17.772], [8.746, 3.793, 24.876], [8.707, 2.05, 22.912], [4.647, 7.324, 21.393], [7.398, 0.791, 20.692], [3.46, 2.052, 22.915], [1.258, 2.014, 19.476], [10.117, 3.795, 23.404], [2.715, 2.132, 20.863], [2.372, 6.775, 20.524], [0.832, 5.52, 20.652], [9.003, 2.145, 20.696], [5.982, 9.044, 23.112], [0.555, 7.485, 16.719], [10.009, 3.893, 21.278], [3.458, 9.043, 22.919], [3.496, 3.794, 24.874], [8.704, 5.544, 22.919], [2.204, 5.543, 24.504], [3.865, 9.017, 20.674], [3.641, 5.12, 18.591], [5.851, 2.052, 20.126], [2.203, 9.043, 24.503], [0.409, 9.152, 20.717], [8.746, 0.297, 24.866], [8.745, 7.294, 24.877], [7.453, 9.043, 24.5], [6.075, 0.75, 18.328], [10.121, 0.295, 23.399], [6.305, 3.793, 24.925], [3.455, 5.544, 22.917], [7.454, 2.045, 24.496], [3.495, 7.294, 24.872], [4.87, 0.295, 23.401], [6.307, 0.296, 24.925], [1.055, 3.793, 24.931], [3.986, 5.487, 20.632], [7.452, 5.543, 24.502], [10.389, 7.267, 21.348], [1.975, 8.802, 17.227], [1.058, 0.296, 24.925], [1.055, 7.296, 24.935], [6.304, 7.295, 24.928], [2.158, 10.156, 20.764], [0.914, 2.824, 16.793], [10.017, 0.372, 21.311], [4.867, 3.794, 23.4], [8.707, 9.041, 22.917], [3.563, 8.695, 18.631], [8.996, 8.926, 19.651], [0.733, 2.046, 23.112], [4.867, 7.292, 23.401], [9.233, 4.546, 16.512], [7.454, 9.154, 20.837], [4.712, 0.38, 21.255], [2.253, 4.115, 20.952], [0.704, 5.822, 14.556], [9.09, 2.574, 18.723], [7.356, 3.362, 20.787], [0.536, 9.522, 10.603], [5.163, 9.78, 17.841], [5.871, 5.566, 19.928], [1.123, 1.061, 14.274], [5.988, 9.035, 16.263], [8.776, 6.006, 19.21], [3.685, 0.095, 17.055], [3.56, 2.891, 16.701], [7.453, 2.004, 16.057], [4.818, 6.693, 14.101], [10.197, 3.815, 17.809], [9.236, 5.603, 12.275], [3.824, 10.237, 13.949], [4.671, 4.114, 17.481], [3.75, 8.19, 13.704], [0.838, 8.464, 18.925], [5.532, 4.922, 15.913]]}, "structure_after_r2SCAN": {"cell_angstrom": [10.5, 10.5, 30.0], "elements": "Si Si O O Si O O Si O Si Si Si O O O O Si Si O O O O Si O O O O O Si O Si O O O O O Si O Si O Si O O O O O O O O O Si O Si Si Si Si O Si O O O O O Si Si O O O O O O Si O Hf O Hf O O O O O O O O O Hf O Hf Hf O O O O O O Hf Hf O Hf Hf O O O O O O Hf Hf O Hf Hf Hf O O Hf O Hf O O Hf O Hf O O Hf Hf O Hf O O O O O O Hf O O O O Hf O Hf O O Cs O O Cs Nb O Cs O O O O Cs O Nb O O Nb Nb O O", "tags": "01100001000110100010110101011010010101101011100000010111000111101101010122212111112121121221121211112112222111212221222222221211222111221122111111111111111111111111", "positions_angstrom": [[4.136, 7.156, 6.264], [8.806, 9.394, 12.917], [7.309, 1.748, 10.246], [8.192, 3.64, 8.582], [0.783, 10.255, 5.916], [3.46, 0.611, 8.948], [5.888, 6.121, 8.483], [6.16, 5.848, 14.585], [10.328, 5.417, 7.861], [1.398, 2.364, 6.41], [1.23, 7.497, 5.835], [7.37, 8.408, 15.468], [7.359, 5.707, 10.96], [1.045, 3.868, 5.986], [1.841, 3.836, 9.202], [9.166, 0.664, 8.781], [3.33, 0.616, 7.341], [4.938, 7.411, 8.88], [2.593, 7.452, 12.234], [4.761, 0.127, 6.802], [5.954, 1.221, 12.546], [8.304, 8.493, 16.734], [5.347, 4.935, 7.461], [3.726, 0.346, 11.494], [4.253, 4.158, 8.37], [7.335, 6.895, 14.883], [7.31, 9.97, 7.017], [1.502, 6.766, 9.778], [8.677, 6.727, 11.111], [4.71, 5.647, 6.145], [8.604, 2.206, 9.412], [0.608, 2.029, 7.791], [0.932, 1.259, 5.281], [1.658, 1.58, 10.382], [3.703, 7.352, 7.823], [6.826, 4.85, 13.478], [5.804, 9.42, 7.085], [3.972, 2.759, 10.477], [7.844, 4.734, 12.254], [8.168, 1.87, 6.636], [0.879, 2.559, 9.346], [9.794, 10.191, 6.512], [7.831, 9.352, 14.205], [5.373, 8.977, 12.409], [3.311, 5.209, 10.821], [0.265, 6.257, 5.392], [1.03, 7.616, 7.465], [5.348, 8.243, 6.017], [2.071, 10.156, 6.934], [5.714, 8.797, 8.589], [7.937, 3.423, 7.009], [9.969, 2.737, 10.103], [8.584, 0.428, 7.259], [3.275, 1.322, 10.363], [3.38, 4.055, 9.716], [2.818, 6.76, 10.791], [6.418, 3.913, 6.832], [10.377, 4.962, 6.299], [2.784, 7.264, 5.407], [4.163, 7.507, 10.26], [8.441, 8.175, 11.776], [7.998, 3.093, 12.204], [8.416, 0.384, 12.196], [0.256, 6.779, 8.63], [4.871, 10.48, 12.626], [10.346, 9.396, 13.147], [2.973, 2.084, 6.711], [9.483, 7.04, 9.653], [0.846, 8.879, 5.065], [1.13, 0.186, 16.65], [8.918, 4.305, 6.054], [7.395, 1.584, 11.886], [3.453, 0.311, 24.485], [10.072, 7.309, 23.022], [5.939, 2.059, 22.722], [7.496, 5.506, 20.284], [5.936, 5.558, 22.729], [3.84, 2.083, 18.82], [6.104, 3.174, 18.023], [4.639, 3.475, 20.855], [5.759, 9.04, 19.309], [2.922, 8.112, 15.142], [0.687, 9.057, 22.729], [7.304, 7.307, 21.036], [0.685, 5.56, 22.735], [9.643, 7.496, 17.864], [0.5, 5.46, 18.342], [2.16, 2.06, 24.114], [2.281, 1.711, 17.389], [8.701, 3.808, 24.49], [8.662, 2.064, 22.526], [4.623, 7.318, 21.005], [7.386, 0.79, 20.288], [3.415, 2.066, 22.53], [1.296, 2.016, 19.094], [10.072, 3.809, 23.019], [2.752, 2.152, 20.482], [2.335, 6.796, 20.162], [0.816, 5.548, 20.343], [8.981, 2.165, 20.337], [5.937, 9.058, 22.726], [0.455, 7.629, 16.317], [9.982, 3.906, 20.876], [3.413, 9.057, 22.533], [3.45, 3.808, 24.488], [8.659, 5.558, 22.533], [2.158, 5.558, 24.118], [3.829, 9.008, 20.312], [3.501, 4.989, 18.265], [5.848, 2.051, 19.764], [2.158, 9.057, 24.117], [0.376, 9.184, 20.375], [8.701, 0.312, 24.48], [8.7, 7.309, 24.492], [7.408, 9.057, 24.114], [6.023, 0.66, 17.924], [10.076, 0.309, 23.013], [6.26, 3.808, 24.54], [3.41, 5.558, 22.532], [7.409, 2.06, 24.11], [3.45, 7.308, 24.487], [4.825, 0.31, 23.015], [6.262, 0.311, 24.54], [1.01, 3.807, 24.546], [3.936, 5.488, 20.26], [7.407, 5.558, 24.117], [10.335, 7.275, 20.956], [1.892, 8.911, 16.92], [1.012, 0.31, 24.54], [1.01, 7.311, 24.549], [6.259, 7.309, 24.542], [2.13, 10.16, 20.375], [0.973, 3.04, 16.499], [9.988, 0.397, 20.925], [4.822, 3.808, 23.014], [8.662, 9.055, 22.532], [3.524, 8.643, 18.29], [8.972, 8.911, 19.333], [0.688, 2.061, 22.726], [4.822, 7.307, 23.016], [9.206, 4.537, 16.138], [7.427, 9.144, 20.504], [4.632, 0.453, 20.842], [2.216, 4.115, 20.599], [1.008, 5.619, 14.531], [9.122, 2.604, 18.358], [7.33, 3.367, 20.427], [0.605, 9.5, 10.575], [5.115, 9.685, 17.497], [5.774, 5.528, 19.433], [1.231, 1.281, 13.976], [5.845, 8.86, 15.855], [8.596, 5.972, 18.737], [3.619, 0.071, 16.802], [3.659, 2.901, 16.254], [7.648, 1.841, 15.874], [4.925, 6.626, 13.834], [10.15, 3.936, 17.502], [9.305, 5.588, 12.205], [3.909, 10.201, 13.897], [4.694, 4.048, 17.258], [3.881, 8.168, 13.635], [0.804, 8.528, 18.57], [5.572, 5.067, 15.831]]}, "run_times": ["melt and quench of 2 cells with the learned potential PET-MAD, 64 runs (164 atoms): 2,175 to 7,073 s each on 4 vCPUs (AMD EPYC, Intel Xeon).", "r²SCAN relaxation, 127 runs (164 atoms): 113 to 1,420 s each on 16 vCPUs (AMD EPYC, Intel Xeon).", "HSE06 single point, 4 runs (164 atoms): 481 to 994 s each on 16 vCPUs (AMD EPYC, Intel Xeon)."]}